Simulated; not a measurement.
{"formula": "Pa(SO4)2F", "space_group": "P-3m1", "property": "relaxed structure and formation energy", "method": {"name": "r²SCAN", "program": "dft", "known_error": "On compounds of Pa to Cm in our tests, with or without rVV10, it missed over 50 measured formation enthalpies by 0.07 to 0.08 eV per atom and 147 volumes by 2.2% on average. Its competing phases and elements may have used any of our builds. Put on one zero, their energies agreed within 0.13 meV per atom in nine of ten, but about one magnetic run in fifty ended in another state."}, "notes": ["A learned potential took the relaxation's first steps, and DFT finished it. No distortion of lower symmetry was looked for, except any that an order of spins or orbitals brings, so the crystal may be unstable against one.", "The values with spin–orbit coupling rest on a further run, with no atom moved. All the others leave it out. With Pa to Cm we haven't tested the coupling's effect on the formation energy against measurement, and it can differ much between functionals and between programs.", "The hull is built from a list of measured and predicted phases of these elements, in the same method. Most of those were relaxed by a learned potential and then loosely by DFT, which in a few left the potential's cell as it was.", "In our tests the cohesive energies of Th to Cm missed by up to 1 eV per atom.", "A label such as O1 counts that element's sites, in the structure's order.", "Our list of phases has no other structure of this formula, so none was compared.", "Few compounds of Pa have been made, so a missing competing phase is likelier than usual.", "Protactinium has no stable isotope, so this crystal is radioactive.", "Where empty 5f levels set the gap, that in r²SCAN can be far narrower than a hybrid functional's, and we haven't tested it against measurement.", "With spin–orbit coupling a gap in r²SCAN is usually too narrow, so it needn't be nearer the real one than the gap without."], "values": {"formation_energy_eV_per_atom": -2.188, "energy_above_hull_meV_per_atom": 0, "cohesive_energy_eV_per_atom": 5.18, "band_gap_eV": 2.34, "gap_is_direct": true, "least_direct_gap_eV": 2.34, "density_g_per_cm3": 5.04, "volume_Å3_per_atom": 12.15, "magnetic_order": "none", "formation_energy_with_spin_orbit_eV_per_atom": -2.196, "band_gap_with_spin_orbit_eV": 2.14, "least_direct_gap_with_spin_orbit_eV": 2.14, "dimensions_of_bonding": 3, "is_polar": false, "nearest_neighbours_Å": {"S–O": 1.43, "Pa–O": 2.24, "Pa–F": 2.33}, "neighbours": {"Pa": "6 O at 2.24 Å and 2 F at 2.33 Å [PaO₆F₂ cube]", "S": "4 O (1 at 1.43 and 3 at 1.49 Å)", "O1": "1 S at 1.43 Å", "O2": "1 S at 1.49 Å and 1 Pa at 2.24 Å", "F": "2 Pa at 2.33 Å (180° apart)"}, "lowest_mixture_of_other_formulas": [{"formula": "Pa2O2(SO4)3", "space_group": "Pna2_1", "share_of_atoms": 0.633, "formation_energy_eV_per_atom": -2.216, "structure_is_by_analogy": true}, {"formula": "SO3", "space_group": "P2_1/c", "share_of_atoms": 0.267, "formation_energy_eV_per_atom": -1.117, "structure_is_from": "the Materials Project"}, {"formula": "PaF5", "space_group": "I-42d", "share_of_atoms": 0.1, "formation_energy_eV_per_atom": -4.028, "structure_is_from": "our own calculations"}], "energy_above_that_mixture_meV_per_atom": -83}, "structure": {"cell": {"a": 6.013, "c": 4.656}, "sites": [["Pa", "1a", 0, 0, 0], ["S", "2d", "1/3", "2/3", 0.2924], ["O", "2d", "1/3", "2/3", 0.5989], ["O", "6i", 0.2009, 0.7991, 0.1731], ["F", "1b", 0, 0, 0.5]], "relaxed_in": "r²SCAN", "before_relaxation": {"source": "a calculated one from the Alexandria database", "space_group": "P-3m1", "cell": {"a": 6.059, "c": 4.731}, "sites": [["Pa", "1a", 0, 0, 0], ["S", "2d", "1/3", "2/3", 0.287], ["O", "2d", "1/3", "2/3", 0.59], ["O", "6i", 0.2009, 0.7991, 0.1686], ["F", "1b", 0, 0, 0.5]]}}, "notes_on_the_results": {"notes": ["Through its 6 O and 2 F, Pa shares corners with 2 Pa and 6 S. Through its 4 O, S shares corners with 3 Pa.", "The formation energy is relative to tetragonal Pa, orthorhombic S₈, O₂ molecules and F₂ molecules.", "The relaxed crystal is itself among the listed phases, one from Alexandria.", "No moments survive from a start with parallel spins.", "The band gap is direct, at L."]}, "run_times": {"relaxation_and_ground_state": ["The learned potential PET-MAD, first guess at the structure, which DFT may not use (12 atoms): 18 s on 4 vCPUs (AMD EPYC).", "r²SCAN single point, 3 runs (12 atoms): from 13 s (60 k-points) to 18 s (80 k-points, spin-polarised) on 4 vCPUs (Intel Xeon), summing to 46 s.", "r²SCAN relaxation (12 atoms, 80 k-points, 7 steps): 24 s on 4 vCPUs (Intel Xeon).", "r²SCAN single point with band energies, 3 runs (12 atoms, 80 k-points): from 11 s (bands at 20 k-points) to 20 s (bands at 24 k-points) on 4 vCPUs (Intel Xeon), summing to 48 s.", "r²SCAN+SOC single point with band energies (12 atoms, 60 k-points, bands at 9 k-points): 25 s on 4 vCPUs (Intel Xeon).", "r²SCAN+SOC single point with band energies (12 atoms, 60 k-points, with a search for the band edges over many further k-points): 6 s on 16 vCPUs (AMD EPYC).", "Together these used 12 vCPU-minutes."]}}